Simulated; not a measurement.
{"conductor": "W (bcc)", "grain_boundary": "asymmetric 52.2° boundary (3 -4 0)/(2 -11 10) (Σ75)", "guest": "N", "series": ["2.66 guests per nm² at the asymmetric 52.2° boundary (3 -4 0)/(2 -11 10) (Σ75) of W (bcc)"], "method_of_the_energies": "Plane-wave PAW DFT in our DFT code, at 0 K, without vibrations or spin–orbit coupling. The periodic cell has 300 atoms, and two boundaries about 16 Å apart, which an inversion makes alike. r²SCAN relaxed its atoms (to 0.015 eV/Å, on a coarser mesh, and without the program's test for saddles) and its third vector. The energies are single points on a mesh of 14 k-points in the whole zone, in a single layer along the normal, with a Gaussian smearing of 0.15 eV extrapolated to none, and with the search for lower electronic states on. Those in PBEsol and RPBE are on r²SCAN's structures, scaled evenly to each method's own bulk volume. The plane waves fade out smoothly around 540 eV in r²SCAN, 510 eV in PBEsol and 510 eV in RPBE. The segregation energy is the mean cost of moving a guest to the boundary from the perfect crystal, so a negative one favours the boundary. In the perfect crystal the guest has the lowest of 2 forms that r²SCAN relaxed, in holes that a learned potential proposed or in an atom's place. That cell is fixed, and has 144 sites and 64 k-points. Any of the host's atoms that are gained or lost count at the bulk's energy. The clean boundary has the same cutoffs and k-points.", "method_of_the_resistance": "Landauer transmission at zero bias between two semi-infinite perfect crystals, from plane-wave PAW DFT in our DFT code, in r²SCAN, PBEsol and LAK (the meta-GGA of Lebeda, Aschebrock and Kümmel), all on one structure. The junction's potential comes from a slab of 433 atoms, with about 15 Å or more of each crystal, k-points that span 38 Å or more, a Gaussian smearing of 0.1 eV and no search for lower electronic states. Each crystal's potential comes from a bulk run of its own. The plane waves fade out smoothly around 540 eV in r²SCAN, 510 eV in PBEsol and 570 eV in LAK. The conductance per area, G, is averaged over the electrons' energies at 300 K, with the atoms at rest, and is summed over 32 inequivalent k-points in r²SCAN, on a fixed mesh of 10×6. With G₁ and G₂ the perfect crystals' ballistic conductances, the specific resistance is 1/G − (1/G₁ + 1/G₂)/2, a formula that takes the arriving electrons' directions to be randomised. 1 fΩ m² is 10⁻¹⁵ Ω m². The junction is one boundary of the periodic cell, cut midway to the next on each side, and not relaxed again. The program's second, refined self-consistent run was left out.", "structure_found_by": "The clean boundary is the lowest that r²SCAN relaxed after a search on learned potentials. Each of its repeats was given 4 guests. 2 independent searches, and one more from their best, made 4,401 trials on the learned NEP89 and PET-MAD-XS, many with annealing, that varied the guests' places and the host's atoms. The learned PET-MAD ranked the best, and another learned potential annealed the lowest again. r²SCAN relaxed 10 candidates, and this is the lowest that ended soundly, as the relaxation's mesh ranked them. No larger repeat was tried, and the search kept the boundary to a layer about 10 Å thick. The host could rebuild, so the added resistance includes any change of the host's own form, and the segregation energy any gain that the clean boundary's search had missed.", "tests": "For three lone O and C atoms at such boundaries in Ru and Cu, finer meshes at the boundary changed the segregation energy by at most 0.025 eV (2.5%). A finer sum over k-points, with 15 Å of each crystal in place of 11, changed the added resistance by at most 3% of itself. Thicker grains weren't tested with a guest. Without one, grains about 1.7 times as thick changed the resistance by 7% in MoSi2, by 4% in Cu and by under 2% in seven other conductors. On 15 ordered grain boundaries in 11 conductors, 25 Å of each crystal in the slab changed the resistance by at most 0.5%. As a second code, SIESTA with TBtrans repeated 21 of our smaller general boundaries and faults in PBEsol, on the same structures and by the same formula. Of those, 9 had guests, and all were drawn at random. Our DFT code's whole resistance differed from SIESTA's by a median 0.9%, and by at most 19%.", "lab_check": "We found no usable measurement of what a known amount of an impurity adds to a boundary's resistance. On elemental metals' clean boundaries this method missed its lab check, as in earlier studies, since real polycrystals resisted up to several times as much. These energies haven't been compared with measurements.", "geometry": {"chosen": "At random, from the boundaries with unlike planes on the two sides that fit a small periodic cell, are turned by over 15° and lie over 10° from a symmetric one, leaving out those near Σ3 to Σ11. It stands for a general boundary, but isn't a draw from a real film's.", "lower grain": {"plane": "(3 -4 0)", "along_x": "[0 0 -1]"}, "upper grain": {"plane": "(2 -11 10)", "along_x": "[-1 -2 -2]"}, "disorientation_deg": 52.2, "that_smallest_equivalent_rotation's_axis_from_the_boundary's_normal_deg": 90, "sigma": 75, "largest_strain_of_either_grain_in_the_plane_percent": 0.0, "r²SCAN_lattice_constants_A": [3.169, 3.169, 3.169]}, "guests_per_nm2": 2.66, "segregation_energy_eV": {"r²SCAN": -2.84, "PBEsol": -2.72, "RPBE": -2.63}, "resistance": {"r²SCAN": {"specific_resistance_fOhm_m2": 1.74, "conductance_per_fOhm_m2": 0.3374, "perfect_crystal's_ballistic_conductance_per_fOhm_m2": {"lower grain": 0.812, "upper grain": 0.82}, "percent_of_channels_reflected": {"lower grain": 58.4, "upper grain": 58.8}, "percent_that_must_reflect_for_want_of_a_channel_at_the_same_wavevector_of_this_cell": {"lower grain": 9.0, "upper grain": 9.0}, "change_in_the_resistance_on_every_other_k_point_percent": 1.2}, "PBEsol": {"specific_resistance_fOhm_m2": 1.6, "conductance_per_fOhm_m2": 0.3676, "perfect_crystal's_ballistic_conductance_per_fOhm_m2": {"lower grain": 0.887, "upper grain": 0.899}, "percent_of_channels_reflected": {"lower grain": 58.6, "upper grain": 59.1}, "percent_that_must_reflect_for_want_of_a_channel_at_the_same_wavevector_of_this_cell": {"lower grain": 8.0, "upper grain": 9.0}, "change_in_the_resistance_on_every_other_k_point_percent": 2.7}, "LAK": {"specific_resistance_fOhm_m2": 2.04, "conductance_per_fOhm_m2": 0.2898, "perfect_crystal's_ballistic_conductance_per_fOhm_m2": {"lower grain": 0.711, "upper grain": 0.707}, "percent_of_channels_reflected": {"lower grain": 59.2, "upper grain": 59.0}, "percent_that_must_reflect_for_want_of_a_channel_at_the_same_wavevector_of_this_cell": {"lower grain": 9.0, "upper grain": 9.0}, "change_in_the_resistance_on_every_other_k_point_percent": -1.2}, "PBEsol+SOC": {"no_result": "It ran out of memory."}}, "its_range_across_methods_as_percent_of_their_mean": 24.4, "resistivity_that_one_such_boundary_across_a_line_every_10_nm_would_add_uOhm_cm": {"r²SCAN": 17.4, "PBEsol": 16.0, "LAK": 20.4}, "the_clean_boundary": {"r²SCAN_energy_J_m2": 2.64, "specific_resistance_fOhm_m2": {"r²SCAN": 1.63, "PBEsol": 1.48, "LAK": 2.01}}, "added_resistance": {"fOhm_m2": {"r²SCAN": 0.11, "PBEsol": 0.12, "LAK": 0.03}, "as_percent_of_the_clean": {"r²SCAN": 6.9, "PBEsol": 8.4, "LAK": 1.7}, "agreement": "Every method has the resistance rise.", "fOhm_m2_on_every_other_k_point": {"r²SCAN": 0.15, "PBEsol": 0.16, "LAK": 0.11}}, "the_boundary": {"about": "In r²SCAN, against the perfect crystal with as many atoms. An atom is disturbed if its dozen or so nearest neighbours lie, as a root mean square, over 0.27 Å from their places on either side. Those counts, the distances and the holes are of the host's atoms alone. A guest's neighbours reach to 1.25 times its shortest bond to another element, allowing for the atoms' sizes.", "guests": [{"height_over_the_boundary's_plane_A": -0.1, "neighbours_A": [["W", 2.04], ["W", 2.08], ["W", 2.08], ["W", 2.09], ["W", 2.16]], "Voronoi_volume_A3": 11.4, "Bader_charge_e": -1.55}, {"height_over_the_boundary's_plane_A": 0.0, "neighbours_A": [["W", 1.97], ["W", 1.99], ["W", 2.1], ["W", 2.19], ["W", 2.31]], "Voronoi_volume_A3": 11.4, "Bader_charge_e": -1.51}, {"height_over_the_boundary's_plane_A": 0.8, "neighbours_A": [["W", 2.05], ["W", 2.08], ["W", 2.11], ["W", 2.16], ["W", 2.44]], "Voronoi_volume_A3": 12.1, "Bader_charge_e": -1.5}, {"height_over_the_boundary's_plane_A": 0.7, "neighbours_A": [["W", 2.11], ["W", 2.14], ["W", 2.15], ["W", 2.17], ["W", 2.18]], "Voronoi_volume_A3": 11.4, "Bader_charge_e": -1.53}], "the_guest_in_the_bulk": {"sort": "an added atom", "neighbours_A": [["W", 1.92], ["W", 1.92], ["W", 2.21], ["W", 2.21], ["W", 2.21], ["W", 2.21]], "Voronoi_volume_A3": 9.4, "Bader_charge_e": -1.66}, "with_the_guests": {"repeat's_area_A2": 150.6, "excess_volume_A3_per_A2": 0.36, "disturbed_atoms_per_nm2": 31.2, "thickness_of_their_layer_A": 5.4, "change_in_pairs_within_3.83_A_per_nm2": {"W–W": -13.9}, "shortest_distances_A": {"W–W": {"here": 2.51, "in_the_bulk": 2.74}}, "roomiest_hole's_distance_to_its_atoms_A": {"here": 2.32, "in_the_bulk": 1.77}}, "clean": {"repeat's_area_A2": 150.6, "excess_volume_A3_per_A2": 0.27, "disturbed_atoms_per_nm2": 31.2, "thickness_of_their_layer_A": 5.3, "change_in_pairs_within_3.83_A_per_nm2": {"W–W": -8.0}, "shortest_distances_A": {"W–W": {"here": 2.43, "in_the_bulk": 2.74}}, "roomiest_hole's_distance_to_its_atoms_A": {"here": 2.26, "in_the_bulk": 1.77}}}, "structure": {"repeat_in_the_plane_A": [[9.507, 0.0, 0.0], [-3.169, 15.8449, 0.0]], "lower_crystal": {"fills_the_heights_below_A": 0.0, "vectors_A": [[-3.169, 0.0, 0.0], [0.0, -15.8449, 0.0], [1.5845, -2.2183, 0.3169]], "atoms_A": [["W", -0.792, 9.032, -0.158]]}, "atoms_between_A": [["W", 7.14, 6.819, 0.148], ["W", 3.971, 6.822, 0.149], ["W", 0.805, 6.818, 0.152], ["W", -0.768, 4.605, 0.448], ["W", 5.57, 4.607, 0.451], ["W", 2.4, 4.604, 0.456], ["W", 7.149, 2.374, 0.751], ["W", 0.812, 2.374, 0.753], ["W", 3.981, 2.372, 0.758], ["W", 8.708, 0.156, 1.106], ["W", 5.538, 0.159, 1.114], ["W", 2.375, 0.157, 1.115], ["W", 3.926, 13.791, 1.445], ["W", -2.405, 13.787, 1.448], ["W", 0.762, 13.793, 1.454], ["W", 2.337, 11.559, 1.762], ["W", -0.826, 11.563, 1.764], ["W", 5.514, 11.561, 1.765], ["W", 0.786, 9.332, 2.08], ["W", 7.119, 9.332, 2.083], ["W", 3.961, 9.338, 2.086], ["W", -0.763, 7.135, 2.39], ["W", 5.57, 7.142, 2.394], ["W", 2.406, 7.135, 2.401], ["W", 7.179, 4.938, 2.657], ["W", 4.001, 4.936, 2.658], ["W", 0.843, 4.931, 2.663], ["W", 5.577, 2.69, 2.93], ["W", 8.756, 2.681, 2.936], ["W", 2.401, 2.683, 2.947], ["W", 0.767, 0.459, 3.329], ["W", 7.098, 0.466, 3.343], ["W", 3.934, 0.462, 3.369], ["W", 5.474, 14.127, 3.649], ["W", -0.847, 14.128, 3.676], ["W", 2.307, 14.13, 3.677], ["W", 3.884, 11.882, 3.937], ["W", 7.065, 11.88, 3.945], ["W", 0.729, 11.897, 3.957], ["W", -0.831, 9.647, 4.286], ["W", 2.392, 9.626, 4.302], ["W", 5.552, 9.634, 4.343], ["W", 7.196, 7.432, 4.666], ["W", 0.858, 7.412, 4.68], ["W", 4.011, 7.44, 4.692], ["W", 5.64, 5.266, 4.856], ["W", -0.678, 5.235, 4.876], ["W", 2.476, 5.236, 4.904], ["W", 7.224, 3.018, 5.023], ["W", 4.051, 3.013, 5.035], ["W", 0.881, 2.987, 5.078], ["W", 8.622, 0.738, 5.619], ["W", 2.255, 0.758, 5.667], ["W", 5.493, 0.803, 5.668], ["W", -2.56, 14.403, 5.918], ["W", 3.78, 14.445, 5.921], ["W", 5.338, 12.208, 6.04], ["W", 0.64, 14.497, 6.044], ["W", 2.209, 12.226, 6.104], ["W", -0.961, 12.285, 6.125], ["W", 0.708, 9.927, 6.335], ["W", 3.97, 10.003, 6.519], ["W", 7.104, 9.943, 6.566], ["W", 5.78, 7.638, 6.956], ["W", -0.555, 7.644, 6.999], ["W", 5.799, 3.319, 7.097], ["W", 7.4, 5.46, 7.109], ["W", 2.66, 3.05, 7.137], ["W", 4.189, 5.434, 7.138], ["W", 2.568, 7.647, 7.186], ["W", -0.594, 3.135, 7.188], ["W", 1.016, 5.4, 7.205], ["N", 8.492, 1.15, 7.656], ["N", 5.672, 1.461, 7.75], ["W", 2.112, 10.44, 8.356], ["W", 6.321, 12.002, 8.362], ["W", 3.664, 12.653, 8.371], ["W", -0.572, 11.099, 8.378], ["W", 5.196, 14.965, 8.393], ["N", 3.653, 9.001, 8.431], ["W", 0.961, 13.279, 8.45], ["W", -1.645, 14.154, 8.454], ["N", 6.471, 8.703, 8.569], ["W", 2.435, 15.499, 8.591], ["W", 2.986, 0.509, 8.704], ["W", 0.491, 1.277, 9.03], ["W", 7.2, 1.921, 9.113], ["W", 4.423, 2.692, 9.25], ["W", 1.753, 3.56, 9.432], ["W", 8.63, 4.301, 9.474], ["W", 5.976, 5.001, 9.475], ["W", 3.317, 5.695, 9.622], ["W", 0.715, 6.499, 9.629], ["W", 7.62, 7.213, 9.631], ["W", 4.93, 7.887, 9.752], ["W", 2.386, 8.558, 10.136], ["W", 6.712, 10.047, 10.137], ["W", -0.137, 9.333, 10.182], ["W", 4.145, 10.878, 10.373], ["W", 1.452, 11.619, 10.577], ["W", -1.198, 12.358, 10.616], ["W", 5.677, 13.111, 10.66], ["W", 3.035, 13.83, 10.743], ["W", 0.375, 14.57, 10.827], ["W", -2.268, 15.306, 10.937], ["W", 7.744, 0.173, 11.032], ["W", 5.086, 0.902, 11.159], ["W", 2.455, 1.664, 11.32], ["W", -0.238, 2.405, 11.412], ["W", 6.61, 3.151, 11.507], ["W", 3.966, 3.896, 11.643], ["W", 1.3, 4.643, 11.77], ["W", 8.174, 5.391, 11.812], ["W", 5.553, 6.121, 11.899], ["W", 2.92, 6.828, 12.052], ["W", 0.271, 7.57, 12.145], ["W", 7.148, 8.31, 12.188], ["W", 4.55, 9.058, 12.312], ["W", 1.92, 9.793, 12.498], ["W", -0.735, 10.532, 12.566], ["W", 6.17, 11.278, 12.666], ["W", 3.545, 12.021, 12.769], ["W", 0.888, 12.777, 12.897], ["W", -1.754, 13.516, 12.983], ["W", 5.109, 14.244, 13.074], ["W", 2.462, 14.981, 13.176], ["W", -0.185, 15.721, 13.284], ["W", 0.325, 0.616, 13.39], ["W", 7.181, 1.352, 13.497], ["W", 4.54, 2.09, 13.62], ["W", 1.881, 2.829, 13.733], ["W", 8.731, 3.574, 13.836], ["W", 6.096, 4.318, 13.926], ["W", 3.457, 5.048, 14.05], ["W", 0.812, 5.794, 14.16], ["W", 7.676, 6.534, 14.244], ["W", 5.05, 7.272, 14.343], ["W", 2.419, 8.008, 14.474], ["W", -0.222, 8.747, 14.566], ["W", 6.656, 9.485, 14.656], ["W", 4.029, 10.227, 14.778], ["W", 1.39, 10.973, 14.894], ["W", -1.244, 11.709, 14.989], ["W", 5.622, 12.449, 15.084], ["W", 2.986, 13.19, 15.203], ["W", 0.346, 13.932, 15.306], ["W", -2.3, 14.669, 15.405], ["W", 4.558, 15.407, 15.509], ["W", 5.083, 0.299, 15.617], ["W", 2.436, 1.039, 15.729]], "upper_crystal": {"fills_the_heights_above_A": 15.78, "vectors_A": [[-9.507, 0.0, 0.0], [3.169, -15.8449, 0.0], [-2.6408, 0.7394, 0.1056]], "atoms_A": [["W", 9.295, 1.778, 15.833]]}}, "run_times": ["search for the boundary's low forms, on the learned potentials NEP89, PET-MAD-XS and PET-MAD, 3 runs: 4,659 to 4,901 s each on 32 vCPUs (AMD EPYC).", "anneals by molecular dynamics, and relaxations with a learned potential, and not DFT (300 atoms): 842 s on one shared H100.", "r²SCAN relaxation of a form of the boundary, in our DFT code, 10 runs (300 atoms): 23 to 47 s each on one H100.", "r²SCAN single points of the grains' perfect crystals, in our DFT code (1 atoms): 8 s on 16 vCPUs (AMD EPYC).", "r²SCAN relaxation of the clean boundary, in our DFT code (292 atoms): 333 s on 32 vCPUs (Intel Xeon).", "relaxations of the guest in the perfect crystal's holes, on the learned potential PET-MAD (145 atoms): 62 s on 32 vCPUs (AMD EPYC).", "r²SCAN relaxation of the guest in the perfect crystal, in our DFT code, 2 runs (144 to 145 atoms): 496 to 641 s each on 16 vCPUs (AMD EPYC).", "r²SCAN single point of the perfect supercell, in our DFT code (144 atoms): 247 s on 16 vCPUs (Intel Xeon).", "r²SCAN single point of the guest in the perfect crystal, in our DFT code (145 atoms): 96 s on one H100.", "r²SCAN single point of the perfect supercell, in our DFT code (144 atoms): 69 s on one H100.", "PBEsol relaxation of the bulk, in our DFT code (1 atoms): 9 s on one H200.", "PBEsol single point of the guest in the perfect crystal, in our DFT code (145 atoms): 62 s on one H100.", "PBEsol single point of the perfect supercell, in our DFT code (144 atoms): 40 s on one H100.", "RPBE relaxation of the bulk, in our DFT code (1 atoms): 7 s on one H200.", "RPBE single point of the guest in the perfect crystal, in our DFT code (145 atoms): 61 s on one H100.", "RPBE single point of the perfect supercell, in our DFT code (144 atoms): 38 s on one H100.", "r²SCAN single point of the bicrystal with its guests, in our DFT code (300 atoms): 175 s on one H100.", "r²SCAN single points of the grains' perfect crystals, in our DFT code (1 atoms): 14 s on one H100.", "PBEsol single point of the bicrystal with its guests, in our DFT code (300 atoms): 97 s on one H100.", "PBEsol single points of the grains' perfect crystals, in our DFT code (1 atoms): 24 s on one H100.", "RPBE single point of the bicrystal with its guests, in our DFT code (300 atoms): 106 s on one H100.", "RPBE single points of the grains' perfect crystals, in our DFT code (1 atoms): 13 s on one H100.", "r²SCAN single point of the bicrystal, in our DFT code (292 atoms): 171 s on one H100.", "PBEsol single point of the bicrystal, in our DFT code (292 atoms): 103 s on one H100.", "RPBE single point of the bicrystal, in our DFT code (292 atoms): 94 s on one H100.", "r²SCAN transmission in our DFT code, 2 runs (429 to 433 atoms): 804 to 888 s each on one H100.", "PBEsol transmission in our DFT code, 2 runs (429 to 433 atoms): 771 to 795 s each on one H100.", "LAK transmission in our DFT code, 2 runs (429 to 433 atoms): 894 to 926 s each on one H100.", "transmission in our DFT code, with no result as it ran out of memory, 4 runs: 33 to 43 s each on one H100.", "PBEsol+SOC transmission in our DFT code, in which at least one calculation stopped for want of memory, 4 runs: 690 to 2,347 s each on 32 vCPUs (AMD EPYC, Intel Xeon).", "r²SCAN relaxation of the boundary with its guests taken out again, in our DFT code (292 atoms): 49 s on one H100."]}